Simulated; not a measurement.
{"formula": "Au4InGe", "space_group": "C2/m", "property": "electric field gradients and quadrupole couplings", "method": {"name": "r²SCAN", "program": "dft", "known_error": "These runs use's own PAW data, which differ from the ground state's."}, "notes": ["The gradients are for atoms at rest. Vzz is the tensor's principal value of largest size. A coupling is the size of eQVzz/h, for the isotope's tabulated quadrupole moment Q (Stone, IAEA, INDC(NDS)-0833, 2021). A site's number counts its element's sites in the structure's order.", "Spin–orbit coupling is left out, which can move the gradients at and beside Au and In. In our tests it moved some heavy elements' by next to nothing, and Bi's in Bi₂Se₃ by over half."], "caution": "Some of these results are doubtful; see the notes after them.", "structure": {"cell": {"a": 10.748, "b": 7.475, "c": 6.096, "beta": 99.39}, "sites": [["Au", "4g", 0, 0.1871, 0], ["Au", "4i", 0.2247, 0, 0.1855], ["Au", "8j", 0.1226, 0.2924, 0.4337], ["In", "4i", 0.1712, 0, 0.7255], ["Ge", "4i", 0.4558, 0, 0.1943]], "relaxed_in": "r²SCAN", "starting_structure": "a calculated one from the Alexandria database"}, "values": {"sites": {"Au1": {"Vzz_1e21_V_per_m2": 19.3, "asymmetry": 0.34, "Vzz_axis": "at 63° to its shortest bond (to Ge)", "isotope": "197Au", "quadrupole_coupling_size_MHz": 255, "highest_NQR_line_MHz": 130}, "Au2": {"Vzz_1e21_V_per_m2": -13.0, "asymmetry": 0.41, "Vzz_axis": "at 16° to its shortest bond (to Ge)", "isotope": "197Au", "quadrupole_coupling_size_MHz": 172, "highest_NQR_line_MHz": 88.6}, "Au3": {"Vzz_1e21_V_per_m2": -14.1, "asymmetry": 0.51, "Vzz_axis": "towards a neighbouring Au", "isotope": "197Au", "quadrupole_coupling_size_MHz": 187, "highest_NQR_line_MHz": 97.5}, "In": {"Vzz_1e21_V_per_m2": 12.5, "asymmetry": 0.7, "isotope": "115In", "quadrupole_coupling_size_MHz": 232, "highest_NQR_line_MHz": 37.1}, "Ge": {"Vzz_1e21_V_per_m2": -7.47, "asymmetry": 0.96, "isotope": "73Ge", "quadrupole_coupling_size_MHz": 35.4, "highest_NQR_line_MHz": 5.43}}}, "ground_state": {"method": "r²SCAN", "program": "dft", "energy_above_hull_meV_per_atom": 69, "magnetic_order": "none"}, "notes_on_the_results": {"notes": ["By Löwdin's projections in the DFT code, Au1's d orbitals hold 9.68 electrons, and dxy + dx²−y² − (dxz + dyz)/2 − dz² is −0.02, with z along the axis of Vzz; Au2's d orbitals hold 9.70 electrons, and dxy + dx²−y² − (dxz + dyz)/2 − dz² is +0.08, with z along the axis of Vzz; Au3's d orbitals hold 9.68 electrons, and dxy + dx²−y² − (dxz + dyz)/2 − dz² is +0.04, with z along the axis of Vzz. These counts move charge from anions to cations, so they compare only between sites with like neighbours, and to about 0.03 electron. A positive imbalance makes Vzz more positive, but uneven p orbitals, which aren't counted, often outweigh it.", "The gradient at Au1, Au2 and Au3 is less sure than the known error says. Those of linear gold(I) were 11 to 38% too small, and those of square-planar gold(III) up to 1.9 mm/s off, most of all where the measured one is near zero.", "At In and Ge, a coarser mesh of k-points may change the gradient by up to a quarter, or by 0.04 × 10²¹ V/m² where it is small.", "Where the asymmetry is near 1, Vzz's sign and axis say little."]}, "run_times": {"this_property": ["r²SCAN single point with electric field gradients (12 atoms, 864 k-points): 84 s on 16 vCPUs (Intel Xeon).", "r²SCAN single point with electric field gradients on a coarser k-mesh as a check (12 atoms, 392 k-points): 2.4 min on 4 vCPUs (Intel Xeon).", "r²SCAN single point (12 atoms, 392 k-points): 31 s on 16 vCPUs (Intel Xeon).", "Together these used 40 vCPU-minutes."]}}